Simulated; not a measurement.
{"formula": "Na2CaZrO4", "space_group": "P2/m", "property": "band gap", "method": {"name": "HSE06, without phonons or spin–orbit coupling, but for the values that name the coupling", "program": "dft", "known_error": "In our tests on crystals other than halides to which it gave 4 to 6 eV, HSE06 missed 14 measured band gaps by 0.4 eV on average, nearly always too narrow, and 28 edges of absorption by as much, either way."}, "values": {"band_gap_eV": 5.1, "gap_type": "direct", "valence_top_at": "Γ", "conduction_bottom_at": "Γ", "least_direct_gap_eV": 5.1, "band_gap_with_spin_orbit_eV": 5.1}, "structure": {"cell": {"a": 5.784, "b": 3.283, "c": 5.773, "beta": 109.55}, "sites": [["Na", "1a", 0, 0, 0], ["Na", "1e", 0.5, 0.5, 0], ["Ca", "1f", 0, 0.5, 0.5], ["Zr", "1g", 0.5, 0, 0.5], ["O", "2m", 0.2693, 0, 0.7095], ["O", "2n", 0.2843, 0.5, 0.2898]], "relaxed_in": "r²SCAN", "starting_structure": "a calculated one from the Alexandria database"}, "ground_state": {"method": "r²SCAN", "program": "dft", "energy_above_hull_meV_per_atom": 33, "band_gap_eV": 4.03, "magnetic_order": "none"}, "notes_on_the_results": {"notes": ["Spin–orbit coupling doesn't change the gap in r²SCAN on this structure, and so is taken not to change HSE06's."]}, "run_times": {"this_property": ["HSE06 single point with band energies (8 atoms, 54 k-points, bands at 7 k-points): 8 s on 16 vCPUs (Intel Xeon).", "r²SCAN+SOC single point with band energies (8 atoms, 96 k-points, with a search for the band edges over many further k-points): 11 s on 16 vCPUs (Intel Xeon).", "Together these used 5.1 vCPU-minutes.", "Of these, the runs added for a study of the band edges with spin–orbit coupling (methods run: r²SCAN+SOC) used 2.9 vCPU-minutes.", "A calculation may also rest on runs that weren't added for it."]}}